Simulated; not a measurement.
{"formula": "K4CdF6", "space_group": "R-3c", "property": "effective masses", "method": {"name": "r²SCAN without spin–orbit coupling or phonons, as the bare bands' conductivity masses, averaged over each edge's carriers at 300 K", "program": "The DFT code and BoltzTraP2 26.3.1", "known_error": "We have no test on bands as narrow as its holes', whose masses depend strongly on the functional, and whose real carriers often hop as small polarons, while in our tests the electrons' masses of 12 semiconductors were 8% off HSE06's."}, "notes": ["A carrier's mass is the harmonic mean over directions.", "The distance to the next band is the least at one k-point, among the states within 0.1 eV of the edge.", "Coordinates of k are in the reciprocal axes of the conventional cell.", "The remaining notes are on the crystal's structure and ground state.", "The gap of a halide in r²SCAN is typically 25 to 35% too narrow, by our tests."], "values": {"electron_mass_mₑ": 0.59, "electron_density_of_states_mass_mₑ": 0.58, "effective_density_of_conduction_states_at_300_K_per_cm3": 1.1e+19, "conduction_bottom_at": "Γ", "distance_to_the_next_conduction_band_eV": 1.59, "hole_mass_mₑ": 12, "hole_masses_by_direction_mₑ": {"in the ab plane": 13, "along c": 11}, "hole_density_of_states_mass_mₑ": 17, "effective_density_of_valence_states_at_300_K_per_cm3": 1.7e+21, "valence_top_at": "zone-boundary point k = (0, 0.5, 1)", "distance_to_the_next_valence_band_eV": 0.0}, "structure": {"cell": {"a": 10.254, "c": 12.729}, "sites": [["K", "6a", 0, 0, 0.25], ["K", "18e", 0.3643, 0, 0.25], ["Cd", "6b", 0, 0, 0], ["F", "36f", 0.027, 0.1882, 0.3975]], "relaxed_in": "r²SCAN", "starting_structure": "a calculated one from the Alexandria database"}, "ground_state": {"method": "r²SCAN", "program": "dft", "energy_above_hull_meV_per_atom": 4, "magnetic_order": "none"}, "run_times": {"this_property": ["r²SCAN single point with band energies, 5 runs (22 atoms, 32 k-points): from 9 s (bands at 79 k-points) to 37 s (bands at 135 k-points) on 16 vCPUs, summing to 1.9 min.", "BoltzTraP2, band interpolation and Boltzmann transport (22 atoms, 5 bands, 197 irreducible k-points): 2 s on 4 vCPUs (AMD EPYC).", "Together these used 31 vCPU-minutes."]}}